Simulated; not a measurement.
{"series": "Responses to fields and strains: AlN with 8 In on cation sites, in a cell of 48 formula units, stress-free", "what_changes": "the dopants' arrangement", "about": "These values are gathered from the members' own records, and the series may have further members that aren't given here. A pair of members is compared in the methods that have both. The methods disagree on it if two put it in opposite orders, each by more than any stated margin, and it's otherwise too close to tell if one is within that margin. Signs are counted likewise. A percentage is null where the mean size is within the margin. Agreement between methods doesn't show that they're right.", "quantities": [{"quantity": "the wurtzite phase's static permittivity along c", "methods_and_checks": ["DFT, for one domain at 0 K, from structures that the learned potential PET-MAD proposed. Each functional has its own relaxations. Against measurements, the static permittivity of stress-free cells in r²SCAN+rVV10 had errors of −35 to +15% (9 values) in AlN and its alloys."], "members": [{"member": "in quasi-random arrangement 1", "r²SCAN+rVV10": 9.78, "r²SCAN": 9.82, "PBEsol": 10.43, "LDA": 10.12, "HSE06": 9.69}, {"member": "in quasi-random arrangement 2", "r²SCAN+rVV10": 9.75, "r²SCAN": 9.79, "PBEsol": 10.41, "LDA": 10.09, "HSE06": 9.66}, {"member": "in quasi-random arrangement 3", "r²SCAN+rVV10": 9.76, "r²SCAN": 9.8, "PBEsol": 10.43, "LDA": 10.11, "HSE06": 9.67}, {"member": "in quasi-random arrangement 4", "r²SCAN+rVV10": 9.77, "r²SCAN": 9.81, "PBEsol": 10.43, "LDA": 10.11, "HSE06": 9.68}, {"member": "filling adjacent basal planes in turn", "r²SCAN+rVV10": 9.57, "r²SCAN": 9.61, "PBEsol": 10.28, "LDA": 9.97, "HSE06": 9.48}, {"member": "confined to every second basal plane", "r²SCAN+rVV10": 9.61, "r²SCAN": 9.65, "PBEsol": 10.28, "LDA": 9.97, "HSE06": 9.52}, {"member": "filling whole columns along c", "r²SCAN+rVV10": 9.89, "r²SCAN": 9.93, "PBEsol": 10.53, "LDA": 10.21, "HSE06": 9.78}], "agreement": {"margin": 0.05, "all methods": {"on_each_member's_sign": {"agree": 7, "disagree": 0}, "on_each_pair's_order": {"agree": 14, "disagree": 0, "too_close_to_tell": 7}}, "r²SCAN against r²SCAN+rVV10": {"on_each_member's_sign": {"agree": 7, "disagree": 0}, "on_each_pair's_order": {"agree": 14, "disagree": 0, "too_close_to_tell": 7}, "mean_difference": 0.04, "mean_absolute_difference_as_percent_of_the_mean_size": 0.4, "mean_absolute_difference_in_changes_between_members_as_percent_of_their_mean_size": 0.0}, "PBEsol against r²SCAN+rVV10": {"on_each_member's_sign": {"agree": 7, "disagree": 0}, "on_each_pair's_order": {"agree": 14, "disagree": 0, "too_close_to_tell": 7}, "mean_difference": 0.666, "mean_absolute_difference_as_percent_of_the_mean_size": 6.8, "mean_absolute_difference_in_changes_between_members_as_percent_of_their_mean_size": 19.7}, "LDA against r²SCAN+rVV10": {"on_each_member's_sign": {"agree": 7, "disagree": 0}, "on_each_pair's_order": {"agree": 14, "disagree": 0, "too_close_to_tell": 7}, "mean_difference": 0.35, "mean_absolute_difference_as_percent_of_the_mean_size": 3.6, "mean_absolute_difference_in_changes_between_members_as_percent_of_their_mean_size": 22.0}, "HSE06 against r²SCAN+rVV10": {"on_each_member's_sign": {"agree": 7, "disagree": 0}, "on_each_pair's_order": {"agree": 14, "disagree": 0, "too_close_to_tell": 7}, "mean_difference": -0.0929, "mean_absolute_difference_as_percent_of_the_mean_size": 1.0, "mean_absolute_difference_in_changes_between_members_as_percent_of_their_mean_size": 4.5}}}, {"quantity": "the wurtzite phase's e33, in C/m²", "methods_and_checks": ["DFT, for one domain at 0 K, from structures that the learned potential PET-MAD proposed. Each functional has its own relaxations. Against measurements, the constants e of stress-free cells in r²SCAN+rVV10 had errors of −13 to +24% (14 values) in AlN and its alloys."], "members": [{"member": "in quasi-random arrangement 1", "r²SCAN+rVV10": 1.37, "r²SCAN": 1.32, "PBEsol": 1.4, "LDA": 1.45, "HSE06": 1.37}, {"member": "in quasi-random arrangement 2", "r²SCAN+rVV10": 1.37, "r²SCAN": 1.32, "PBEsol": 1.4, "LDA": 1.46, "HSE06": 1.37}, {"member": "in quasi-random arrangement 3", "r²SCAN+rVV10": 1.39, "r²SCAN": 1.34, "PBEsol": 1.42, "LDA": 1.48, "HSE06": 1.39}, {"member": "in quasi-random arrangement 4", "r²SCAN+rVV10": 1.38, "r²SCAN": 1.33, "PBEsol": 1.41, "LDA": 1.46, "HSE06": 1.38}, {"member": "filling adjacent basal planes in turn", "r²SCAN+rVV10": 1.3, "r²SCAN": 1.25, "PBEsol": 1.35, "LDA": 1.41, "HSE06": 1.31}, {"member": "confined to every second basal plane", "r²SCAN+rVV10": 1.32, "r²SCAN": 1.27, "PBEsol": 1.36, "LDA": 1.41, "HSE06": 1.32}, {"member": "filling whole columns along c", "r²SCAN+rVV10": 1.44, "r²SCAN": 1.39, "PBEsol": 1.46, "LDA": 1.51, "HSE06": 1.43}], "agreement": {"margin": 0.015, "all methods": {"on_each_member's_sign": {"agree": 7, "disagree": 0}, "on_each_pair's_order": {"agree": 16, "disagree": 0, "too_close_to_tell": 5}}, "r²SCAN against r²SCAN+rVV10": {"on_each_member's_sign": {"agree": 7, "disagree": 0}, "on_each_pair's_order": {"agree": 17, "disagree": 0, "too_close_to_tell": 4}, "mean_difference": -0.05, "mean_absolute_difference_as_percent_of_the_mean_size": 3.7, "mean_absolute_difference_in_changes_between_members_as_percent_of_their_mean_size": 0.0}, "PBEsol against r²SCAN+rVV10": {"on_each_member's_sign": {"agree": 7, "disagree": 0}, "on_each_pair's_order": {"agree": 16, "disagree": 0, "too_close_to_tell": 5}, "mean_difference": 0.0329, "mean_absolute_difference_as_percent_of_the_mean_size": 2.4, "mean_absolute_difference_in_changes_between_members_as_percent_of_their_mean_size": 19.3}, "LDA against r²SCAN+rVV10": {"on_each_member's_sign": {"agree": 7, "disagree": 0}, "on_each_pair's_order": {"agree": 16, "disagree": 0, "too_close_to_tell": 5}, "mean_difference": 0.0871, "mean_absolute_difference_as_percent_of_the_mean_size": 6.4, "mean_absolute_difference_in_changes_between_members_as_percent_of_their_mean_size": 26.3}, "HSE06 against r²SCAN+rVV10": {"on_each_member's_sign": {"agree": 7, "disagree": 0}, "on_each_pair's_order": {"agree": 16, "disagree": 0, "too_close_to_tell": 5}, "mean_difference": 0.0, "mean_absolute_difference_as_percent_of_the_mean_size": 0.2, "mean_absolute_difference_in_changes_between_members_as_percent_of_their_mean_size": 10.5}}}, {"quantity": "the wurtzite phase's d33 with its plane clamped, in pm/V", "methods_and_checks": ["DFT, for one domain at 0 K, from structures that the learned potential PET-MAD proposed. Each functional has its own relaxations. Against measurements, the constants d of stress-free cells in r²SCAN+rVV10 had errors of −22 to +28% (9 values) in AlN and its alloys."], "members": [{"member": "in quasi-random arrangement 1", "r²SCAN+rVV10": 3.8, "r²SCAN": 3.67, "PBEsol": 4.14, "LDA": 4.1, "HSE06": 3.79}, {"member": "in quasi-random arrangement 2", "r²SCAN+rVV10": 3.8, "r²SCAN": 3.68, "PBEsol": 4.15, "LDA": 4.11, "HSE06": 3.8}, {"member": "in quasi-random arrangement 3", "r²SCAN+rVV10": 3.89, "r²SCAN": 3.77, "PBEsol": 4.25, "LDA": 4.2, "HSE06": 3.89}, {"member": "in quasi-random arrangement 4", "r²SCAN+rVV10": 3.86, "r²SCAN": 3.73, "PBEsol": 4.22, "LDA": 4.17, "HSE06": 3.86}, {"member": "filling adjacent basal planes in turn", "r²SCAN+rVV10": 3.5, "r²SCAN": 3.4, "PBEsol": 3.92, "LDA": 3.88, "HSE06": 3.57}, {"member": "confined to every second basal plane", "r²SCAN+rVV10": 3.6, "r²SCAN": 3.49, "PBEsol": 3.96, "LDA": 3.91, "HSE06": 3.62}, {"member": "filling whole columns along c", "r²SCAN+rVV10": 4.0, "r²SCAN": 3.87, "PBEsol": 4.33, "LDA": 4.28, "HSE06": 3.97}], "agreement": {"margin": 0.05, "all methods": {"on_each_member's_sign": {"agree": 7, "disagree": 0}, "on_each_pair's_order": {"agree": 17, "disagree": 0, "too_close_to_tell": 4}}, "r²SCAN against r²SCAN+rVV10": {"on_each_member's_sign": {"agree": 7, "disagree": 0}, "on_each_pair's_order": {"agree": 18, "disagree": 0, "too_close_to_tell": 3}, "mean_difference": -0.12, "mean_absolute_difference_as_percent_of_the_mean_size": 3.2, "mean_absolute_difference_in_changes_between_members_as_percent_of_their_mean_size": 6.5}, "PBEsol against r²SCAN+rVV10": {"on_each_member's_sign": {"agree": 7, "disagree": 0}, "on_each_pair's_order": {"agree": 18, "disagree": 0, "too_close_to_tell": 3}, "mean_difference": 0.36, "mean_absolute_difference_as_percent_of_the_mean_size": 9.5, "mean_absolute_difference_in_changes_between_members_as_percent_of_their_mean_size": 15.0}, "LDA against r²SCAN+rVV10": {"on_each_member's_sign": {"agree": 7, "disagree": 0}, "on_each_pair's_order": {"agree": 18, "disagree": 0, "too_close_to_tell": 3}, "mean_difference": 0.314, "mean_absolute_difference_as_percent_of_the_mean_size": 8.3, "mean_absolute_difference_in_changes_between_members_as_percent_of_their_mean_size": 15.0}, "HSE06 against r²SCAN+rVV10": {"on_each_member's_sign": {"agree": 7, "disagree": 0}, "on_each_pair's_order": {"agree": 18, "disagree": 0, "too_close_to_tell": 3}, "mean_difference": 0.00714, "mean_absolute_difference_as_percent_of_the_mean_size": 0.5, "mean_absolute_difference_in_changes_between_members_as_percent_of_their_mean_size": 16.8}}}, {"quantity": "the wurtzite phase's thickness coupling kt², in %", "methods_and_checks": ["DFT, for one domain at 0 K, from structures that the learned potential PET-MAD proposed. Each functional has its own relaxations. Against measurements, the coupling of stress-free cells in r²SCAN+rVV10 had errors of −4 to +94% (7 values) in AlN and its alloys."], "members": [{"member": "in quasi-random arrangement 1", "r²SCAN+rVV10": 5.7, "r²SCAN": 5.3, "PBEsol": 5.9, "LDA": 6.2, "HSE06": 5.7}, {"member": "in quasi-random arrangement 2", "r²SCAN+rVV10": 5.7, "r²SCAN": 5.3, "PBEsol": 5.9, "LDA": 6.3, "HSE06": 5.7}, {"member": "in quasi-random arrangement 3", "r²SCAN+rVV10": 5.9, "r²SCAN": 5.5, "PBEsol": 6.2, "LDA": 6.5, "HSE06": 5.9}, {"member": "in quasi-random arrangement 4", "r²SCAN+rVV10": 5.8, "r²SCAN": 5.4, "PBEsol": 6.0, "LDA": 6.4, "HSE06": 5.8}, {"member": "filling adjacent basal planes in turn", "r²SCAN+rVV10": 5.1, "r²SCAN": 4.8, "PBEsol": 5.5, "LDA": 5.8, "HSE06": 5.3}, {"member": "confined to every second basal plane", "r²SCAN+rVV10": 5.3, "r²SCAN": 4.9, "PBEsol": 5.6, "LDA": 5.9, "HSE06": 5.4}, {"member": "filling whole columns along c", "r²SCAN+rVV10": 6.2, "r²SCAN": 5.8, "PBEsol": 6.3, "LDA": 6.7, "HSE06": 6.1}], "agreement": {"margin": 0.15, "all methods": {"on_each_member's_sign": {"agree": 7, "disagree": 0}, "on_each_pair's_order": {"agree": 15, "disagree": 0, "too_close_to_tell": 6}}, "r²SCAN against r²SCAN+rVV10": {"on_each_member's_sign": {"agree": 7, "disagree": 0}, "on_each_pair's_order": {"agree": 16, "disagree": 0, "too_close_to_tell": 5}, "mean_difference": -0.386, "mean_absolute_difference_as_percent_of_the_mean_size": 6.8, "mean_absolute_difference_in_changes_between_members_as_percent_of_their_mean_size": 6.5}, "PBEsol against r²SCAN+rVV10": {"on_each_member's_sign": {"agree": 7, "disagree": 0}, "on_each_pair's_order": {"agree": 15, "disagree": 0, "too_close_to_tell": 6}, "mean_difference": 0.243, "mean_absolute_difference_as_percent_of_the_mean_size": 4.3, "mean_absolute_difference_in_changes_between_members_as_percent_of_their_mean_size": 26.1}, "LDA against r²SCAN+rVV10": {"on_each_member's_sign": {"agree": 7, "disagree": 0}, "on_each_pair's_order": {"agree": 16, "disagree": 0, "too_close_to_tell": 5}, "mean_difference": 0.586, "mean_absolute_difference_as_percent_of_the_mean_size": 10.3, "mean_absolute_difference_in_changes_between_members_as_percent_of_their_mean_size": 17.4}, "HSE06 against r²SCAN+rVV10": {"on_each_member's_sign": {"agree": 7, "disagree": 0}, "on_each_pair's_order": {"agree": 16, "disagree": 0, "too_close_to_tell": 5}, "mean_difference": 0.0286, "mean_absolute_difference_as_percent_of_the_mean_size": 1.0, "mean_absolute_difference_in_changes_between_members_as_percent_of_their_mean_size": 23.9}}}, {"quantity": "the wurtzite phase's C33, in GPa", "methods_and_checks": ["DFT, for one domain at 0 K, from structures that the learned potential PET-MAD proposed. Each functional has its own relaxations. Against measurements, the stiffness of stress-free cells in r²SCAN+rVV10 had errors of −16 to +14% (19 values) in AlN and its alloys."], "members": [{"member": "in quasi-random arrangement 1", "r²SCAN+rVV10": 361.0, "r²SCAN": 359.0, "PBEsol": 337.0, "LDA": 355.0, "HSE06": 360.0}, {"member": "in quasi-random arrangement 2", "r²SCAN+rVV10": 361.0, "r²SCAN": 360.0, "PBEsol": 338.0, "LDA": 355.0, "HSE06": 361.0}, {"member": "in quasi-random arrangement 3", "r²SCAN+rVV10": 358.0, "r²SCAN": 357.0, "PBEsol": 335.0, "LDA": 352.0, "HSE06": 358.0}, {"member": "in quasi-random arrangement 4", "r²SCAN+rVV10": 357.0, "r²SCAN": 356.0, "PBEsol": 334.0, "LDA": 351.0, "HSE06": 357.0}, {"member": "filling adjacent basal planes in turn", "r²SCAN+rVV10": 370.0, "r²SCAN": 368.0, "PBEsol": 344.0, "LDA": 362.0, "HSE06": 368.0}, {"member": "confined to every second basal plane", "r²SCAN+rVV10": 367.0, "r²SCAN": 365.0, "PBEsol": 343.0, "LDA": 360.0, "HSE06": 366.0}, {"member": "filling whole columns along c", "r²SCAN+rVV10": 360.0, "r²SCAN": 359.0, "PBEsol": 337.0, "LDA": 354.0, "HSE06": 360.0}], "agreement": {"margin": 1.5, "all methods": {"on_each_member's_sign": {"agree": 7, "disagree": 0}, "on_each_pair's_order": {"agree": 16, "disagree": 0, "too_close_to_tell": 5}}, "r²SCAN against r²SCAN+rVV10": {"on_each_member's_sign": {"agree": 7, "disagree": 0}, "on_each_pair's_order": {"agree": 17, "disagree": 0, "too_close_to_tell": 4}, "mean_difference": -1.43, "mean_absolute_difference_as_percent_of_the_mean_size": 0.4, "mean_absolute_difference_in_changes_between_members_as_percent_of_their_mean_size": 10.3}, "PBEsol against r²SCAN+rVV10": {"on_each_member's_sign": {"agree": 7, "disagree": 0}, "on_each_pair's_order": {"agree": 16, "disagree": 0, "too_close_to_tell": 5}, "mean_difference": -23.7, "mean_absolute_difference_as_percent_of_the_mean_size": 6.6, "mean_absolute_difference_in_changes_between_members_as_percent_of_their_mean_size": 20.7}, "LDA against r²SCAN+rVV10": {"on_each_member's_sign": {"agree": 7, "disagree": 0}, "on_each_pair's_order": {"agree": 17, "disagree": 0, "too_close_to_tell": 4}, "mean_difference": -6.43, "mean_absolute_difference_as_percent_of_the_mean_size": 1.8, "mean_absolute_difference_in_changes_between_members_as_percent_of_their_mean_size": 13.8}, "HSE06 against r²SCAN+rVV10": {"on_each_member's_sign": {"agree": 7, "disagree": 0}, "on_each_pair's_order": {"agree": 17, "disagree": 0, "too_close_to_tell": 4}, "mean_difference": -0.571, "mean_absolute_difference_as_percent_of_the_mean_size": 0.2, "mean_absolute_difference_in_changes_between_members_as_percent_of_their_mean_size": 15.5}}}]}